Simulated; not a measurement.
{"formula": "Y4NiRu3", "space_group": "I4/mmm", "property": "magnetic ground state among collinear orders", "method": {"name": "r²SCAN", "program": "dft", "known_error": "On metals of V to Ni other than oxides and halides in our tests, it told rightly whether a magnet has a net moment or is an antiferromagnet in 82 of 96, made strong magnets' net moments 14% too large on average, and gave moments to 13 of 22 that have no magnetic order. Its competing phases and elements may have used any of our builds. Put on one zero, their energies agreed within 0.13 meV per atom in nine of ten, but about one magnetic run in fifty ended in another state."}, "notes": ["The moments are spins alone, and a site's is that within a sphere whose radius is about 0.4 of its atom's shortest bond.", "A label such as Ru1 counts that element's sites, in the structure's order.", "The polarisation is averaged over about 0.1 eV.", "Moments that are too large can reverse the polarisation's sign, as they do in iron.", "In our tests r²SCAN made most magnetic metals' net moments too large, a few by over half. A weak moment can be several times too large, and even a large one may not be real."], "caution": "Some of these results are doubtful; see the notes after them.", "structure": {"cell": {"a": 4.802, "c": 13.507}, "sites": [["Y", "8g", 0, 0.5, 0.1257], ["Ni", "2a", 0, 0, 0], ["Ru", "2b", 0, 0, 0.5], ["Ru", "4e", 0, 0, 0.25]], "relaxed_in": "r²SCAN", "starting_structure": "a calculated one from the Alexandria database"}, "values": {"magnetic_order": "ferromagnetic", "kind_of_order_is_decided_in_this_method": true, "net_moment_μB_per_formula_unit": 0.34, "magnetisation_T": 0.025, "site_moments_μB": {"Y": -0.03, "Ni": 0.46, "Ru1": 0.25}, "spin_polarisation_at_fermi_level_percent": 3, "list_of_orders": [{"order": "parallel spins", "energy_meV_per_magnetic_atom": 0}, {"order": "spins opposed in none of the Ni–Ni pairs at 4.80 Å and all of the Ni–Ru1 pairs at 6.75 Å", "energy_meV_per_magnetic_atom": 3.5}, {"order": "spins opposed in all of the Ni–Ni pairs at 4.80 Å (no moment on Ru)", "energy_meV_per_magnetic_atom": 4.6}]}, "ground_state": {"method": "r²SCAN", "program": "dft", "energy_above_hull_meV_per_atom": 14}, "notes_on_the_results": {"notes": ["By their coarse meshes of k-points, the list's energies can be several meV off.", "DFT often gives a metal weak moments that the real one lacks, so this one's may not be real.", "This is the lowest state found from ten collinear starts. The list's distances and energies, per magnetic atom, are from rougher runs with fewer k-points, on the structure relaxed from parallel spins. With the full k-points, and relaxed only where that promised a gain, the best other state lies 5.3 meV per magnetic atom higher. The list leaves out the state without moments, which lies at +9.2. The atoms that count as magnetic here are all of the Ni and 1/3 of the Ru."]}}